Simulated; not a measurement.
{"formula": "La2ZnAs4", "space_group": "I-4m2", "property": "plasma frequency and Fermi velocity", "method": {"name": "r²SCAN", "program": "The DFT code and BoltzTraP2 26.3.1", "known_error": "In our tests on 28 metals, its plasma frequencies missed the measured ones by 13% in the median and were mostly too high, most of all in the magnets Fe and FeSn, at 1.7 and 2.6 times the measured."}, "notes": ["BoltzTraP2 interpolated the bands from 5928 irreducible k-points. The sums over the Fermi surface are at 300 K, without spin–orbit coupling. The plasma frequency is Drude's, unscreened. All electrons are taken to have one mean free path λ, which isn't calculated. Correlations that make electrons heavier are left out."], "structure": {"cell": {"a": 4.02, "c": 20.723}, "sites": [["La", "4e", 0, 0, 0.1202], ["Zn", "2c", 0, 0.5, 0.25], ["As", "4e", 0, 0, 0.3221], ["As", "4f", 0, 0.5, 0.0004]], "relaxed_in": "r²SCAN", "starting_structure": "a calculated one from the Materials Project"}, "values": {"plasma_frequency_eV": 4.52, "rms_fermi_velocity_1e5_m_per_s": 8.05, "resistivity_times_mean_free_path_1e-16_ohm_m2": 24.3, "lowest_plasma_frequency_eV": 0.59, "highest_plasma_frequency_eV": 5.52, "resistivity_times_mean_free_path_along_best_axis_1e-16_ohm_m2": 16.4, "resistivity_times_mean_free_path_along_worst_axis_1e-16_ohm_m2": 669}, "ground_state": {"method": "r²SCAN", "program": "dft", "energy_above_hull_meV_per_atom": 66, "magnetic_order": "none"}, "notes_on_the_results": {"notes": ["The plasma frequency is 5.52 eV in the ab plane and 0.59 along c, with a root mean square of 4.52. On their own k-mesh, these sums have 0.29 states per eV and atom at the Fermi level.", "The resistivity times λ is 16.4 × 10⁻¹⁶ Ω m² in the ab plane and 669 along c, with a harmonic mean of 24.3."]}, "run_times": {"this_property": ["r²SCAN single point with band energies, 2 runs (7 atoms, 256 k-points): 26 s (bands at 60 k-points) and 61 s (bands at 157 k-points) on 4 vCPUs (Intel Xeon).", "r²SCAN single point with band energies, 11 runs (7 atoms, 256 k-points): from 13 s (bands at 302 k-points) to 57 s (bands at 2,044 k-points) on 16 vCPUs, summing to 4.5 min.", "BoltzTraP2, band interpolation and Boltzmann transport, 5 runs (7 atoms, 5 bands): from 7 s (60 irreducible k-points) to 45 s (2,044 irreducible k-points) on 4 vCPUs (AMD EPYC), summing to 83 s.", "BoltzTraP2, band interpolation and Boltzmann transport (7 atoms, 5 bands, 5,928 irreducible k-points): 2.6 min on 32 vCPUs (AMD EPYC).", "Together these used 2.8 vCPU-hours."]}}